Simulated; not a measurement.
{"step": "SiHCl3* → SiHCl2* + Cl*", "covered_by": "Co*, 24 in the cell, or 20.5 a nm²", "face": "CoSi(100)", "about": "Part of a network of reactions for the thermal atomic layer deposition of CoSi on itself. The slab was cut from the crystal at rev-vdW-DF2's lattice (a = 4.419 Å), and is 7.5 Å thick, with its lowest 50% of atoms held and Co and Si outermost. In rev-vdW-DF2 it had the lowest surface energy, by only 1 to 3%, of 29 endings of 6 low-index faces that aren't polar, each in its smallest cell, at chemical potentials midway between those of the film's equilibria with its two neighbouring solids. In rev-vdW-DF2's tests of this slab with Cl, CO and an adatom, a finer k-mesh than the energies' moved an energy of adsorption by up to 0.008 eV (0.5%), a wider cell (where the site was the same) by 0.005 eV (0.3%), and more held layers by 0.01 eV (0.7%), where the percentages are of those energies' mean size. The clean slab has no moment in rev-vdW-DF2, but r²SCAN+rVV10 has a magnetic state that is 20 meV an atom lower, which isn't used.", "method": "Plane-wave PAW DFT in our DFT code. rev-vdW-DF2 made the structures and vibrations, from starts that learned potentials proposed, and r²SCAN+rVV10, optB88-vdW and RPBE are single points on those structures. optB88-vdW is close kin to rev-vdW-DF2, so their agreement shows little. RPBE has no dispersion, so it binds large fragments too weakly, to the slab and to each other. A star marks what is adsorbed. Energies are electronic, with no zero-point energy unless they say so. PET-MAD ran with D3 dispersion. The slab is Co48Si48, with its lowest 48 atoms held, in a cell of 1.17 nm² by 27.5 Å, with a dipole correction. Its k-mesh is 2×2 shifted for structures and 3×3 for energies, which are extrapolated from a Gaussian smearing of 0.2 eV. Each energy had a search for lower electronic states. rev-vdW-DF2's also tested for a magnet, and the other methods have spin only where it found one. In a bond or a structure the slab's atoms are marked (s) and the layer's (l), and z is from the slab's highest atom under the layer alone. Atoms count as bonded within 1.22 times the sum of their covalent radii plus 0.1 Å, and hollows of different stacking aren't told apart. Wavenumbers are with the slab held still, so by the reduced mass the stretch of a bond to one of its atoms is too low, by up to about half where that atom is much the lighter. The layer is held still too, so the stretch of a heavy atom's bond to one of its light atoms can be several times too low. The layer serves as the surface. Its atoms stay near their places in the lowest arrangement found in which all touch the slab, and none of the slab's moves by over about 1.8 Å. Each energy is taken against that layer alone. Whatever the equation names is added to the whole layer. Whether such a layer would form, or last at a process's temperature, isn't tested here. Each reactant and product is at its lowest found, in a cell of its own with the whole layer. But SiHCl3* was sought by landing the free molecule, so a lower form may lie behind a barrier. A path may pass through such a form, and the values still count from the given one.", "the_layer_alone_in_rev-vdW-DF2": {"copies_by_their_bonds": {"Co to 1 Co and 1 Si": 12, "Co to 2 Co and 3 Si": 6, "Co to 3 Co and 2 Si": 6}, "contacts_of_bonding_length_between_copies": {"Co–Co": 72}}, "search": "The learned potential PET-MAD began 18 scans and 40 guesses with the bonds half made, and refined the lowest. DFT tried 2 of its lowest paths, and a lower one may exist. Moves between sites are taken to be faster than the step.", "known_errors": ["Against 15 barriers of small molecules on Ru, Rh, Ir and NiAl, derived from measurements (three are those of functionals that match molecular beams, one of them RPBE), the mean absolute error was 0.41 eV (46% of the mean size) in rev-vdW-DF2, 0.50 (55%) in r²SCAN+rVV10, 0.35 (39%) in optB88-vdW and 0.16 (18%) in RPBE. On average rev-vdW-DF2 put the 7 from the gas 0.56 eV (77%) too low, the 5 splittings on the surface 0.29 eV (31%) too low and the 3 recombinations 0.28 eV (22%) too high. In rev-vdW-DF2, 29 differences between them of over 0.2 eV (0.87 on average) were 58% off, and 86% had the right sign. So rev-vdW-DF2 missed our pass mark (0.2 eV and 25%, with differences under 50% off and 85% right in sign). RPBE met it. Trends between faces are barely tested. No measured case had a halogen, a precursor or a large ligand, or was on Mo or a silicide.", "That check is of clean faces. Among spectators only two values were checked, water's binding among O on Ru and CO's barrier to burning among O on Rh (with 0.44 of a layer, against the measured 0.5), and the mean absolute error was 0.18 eV (20% of the mean size) in rev-vdW-DF2, 0.33 (37%) in r²SCAN+rVV10, 0.18 (21%) in optB88-vdW and 0.27 (30%) in RPBE. These are too few for a pass.", "A lower arrangement may exist. A fragment that is no step's reactant has seldom had such a start.", "Of 161 random states and tops on covered faces, a search twice as long from another seed found one lower by over 0.1 eV for 29 (18%), by 1.12 eV at most, and only a higher one for 25. It found one for 1 of the 2 that had none.", "In 14 random cases with no spin in the narrower cells, VASP's r²SCAN+rVV10 gave the saddles' heights over their two ends within 0.008 eV of this program's on average (1.0% of their mean size), and 0.04 eV at worst."], "outcome": "The top is a saddle that was converged on DFT's forces, with a negative curvature along its mode. DFT relaxations from its two sides gave the structures before and after it. Those could stop at 0.05 eV/Å, so either may be a shelf and no true minimum.", "top_above_the_reactants_eV": {"covered": {"rev-vdW-DF2": 0.23, "optB88-vdW": 0.24, "RPBE": 0.54}}, "top_above_the_free_molecule_eV": {"covered": {"rev-vdW-DF2": -0.46, "optB88-vdW": -0.48, "RPBE": 0.89, "signs": "differ, but only by RPBE's"}, "clean": {"r²SCAN+rVV10": -1.27, "optB88-vdW": -0.98, "RPBE": 0.11}}, "top_above_the_products_eV": {"covered": {"rev-vdW-DF2": 2.62, "r²SCAN+rVV10": 2.99, "optB88-vdW": 2.49, "RPBE": 2.5, "range": "0.50 eV, 19% of their mean size (0.50 eV without RPBE)"}, "clean": {"r²SCAN+rVV10": 0.88, "optB88-vdW": 0.73}}, "reaction_energy_eV": {"covered": {"rev-vdW-DF2": -2.39, "r²SCAN+rVV10": -2.83, "optB88-vdW": -2.24, "RPBE": -1.97, "range": "0.86 eV, 36% of their mean size (0.59 eV without RPBE)", "signs": "agree"}, "clean": {"r²SCAN+rVV10": -0.89, "optB88-vdW": -0.51, "RPBE": -0.68}}, "rise_of_the_top_from_the_clean_face_eV": {"optB88-vdW": 0.49, "RPBE": 0.77, "signs": "agree"}, "rates": {"about": "By transition-state theory, at kT/h over the highest in free energy of the top and the two sides, with no tunnelling, diffusion or count of equivalent paths. Where two fragments meet, a constant is per site, and is to be multiplied by both coverages. The adsorbate's atoms vibrate harmonically on a rigid slab, with imaginary modes and those under 50 cm⁻¹ raised to that, which understates the entropy of what is loosely bound. They leave out the layer's own vibrations and the entropy of its arrangements.", "°C": [200, 300, 400], "forward": {"rev-vdW-DF2_zero_point_change_to_the_top_eV": -0.02, "rev-vdW-DF2_prefactor_over_the_top_at_300_°C_per_s": "2.6e+12", "log10_rate_constant_per_s": {"rev-vdW-DF2": [10.1, 10.6, 10.8], "r²SCAN+rVV10": [10.9, 11.1, 11.4], "optB88-vdW": [10.0, 10.4, 10.7], "RPBE": [6.8, 7.8, 8.5], "range": [4.1, 3.3, 2.9], "range_without_RPBE": [0.9, 0.7, 0.7]}}, "backward": {"rev-vdW-DF2_zero_point_change_to_the_top_eV": 0.03, "rev-vdW-DF2_prefactor_over_the_top_at_300_°C_per_s": "9.2e+12", "log10_rate_constant_per_s": {"rev-vdW-DF2": [-15.2, -10.3, -6.8], "r²SCAN+rVV10": [-19.2, -13.6, -9.7], "optB88-vdW": [-13.9, -9.2, -5.9], "RPBE": [-14.1, -9.3, -6.0], "range": [5.3, 4.4, 3.8], "range_without_RPBE": [5.3, 4.4, 3.8]}}, "from_the_gas": {"about": "Of an ideal gas that is trapped at every collision, and then either leaves or takes this step, on 15 sites a nm².", "collisions_per_site_and_s_at_10_Pa": [6900.0, 6300.0, 5800.0], "log10_chance_per_collision": {"rev-vdW-DF2": [-0.1, -0.3, -0.6], "r²SCAN+rVV10": [0.0, 0.0, 0.0], "optB88-vdW": [0.0, -0.2, -0.4], "RPBE": [-13.7, -11.9, -10.5], "range": [13.7, 11.9, 10.5], "range_without_RPBE": [0.1, 0.3, 0.6]}}}, "in_rev-vdW-DF2": {"apart": {"SiHCl3*": "Cl to 1 Co (×2)", "Cl*": "Cl to 2 Co", "SiHCl2*": "Cl to 1 Co (×2); Si to 4 Co; H to 1 Co"}, "along_the_path": {"before": {"eV_against_the_top_on_the_structures_mesh": -0.12, "parting_Si2–Cl5_Å": 2.08, "bonded": "Cl to 1 Co (×2)"}, "top": {"eV_against_the_top_on_the_structures_mesh": 0.0, "parting_Si2–Cl5_Å": 2.13, "bonded": "Cl to 1 Co (×3)"}, "after": {"eV_against_the_top_on_the_structures_mesh": -3.67, "parting_Si2–Cl5_Å": 3.26, "bonded": "Cl to 2 Co (×3); Si to 5 Co"}}, "at_the_top": {"bonds_to_the_slab_Å": {"Cl1–Co(l)": [2.37], "Cl4–Co(l)": [2.37], "Cl5–Co(l)": [2.32]}, "own_bonds_Å": {"Cl1–Si2": 2.12, "Si2–H3": 1.48, "Si2–Cl4": 2.1, "Si2–Cl5": 2.13}, "bader_charge_e": -0.17, "bader_charges_e": {"Cl1": -0.7, "Si2": 2.55, "H3": -0.61, "Cl4": -0.71, "Cl5": -0.7}, "work_function_eV": {"the_layer_alone": 5.01, "with_it": 4.29}, "moment_of_the_cell_μB": {"the_layer_alone": 41.32, "with_it": 39.59}, "wavenumbers_cm-1": "135i 34 41 48 99 122 130 136 150 308 466 476 737 789 2184", "structure_Å": "Cl1 0.00 0.00 4.54; Si2 1.91 -0.86 4.87; H3 1.90 -0.93 6.36; Cl4 3.49 0.46 4.50; Cl5 2.45 -2.87 4.43; Co(l) -0.27 -0.04 2.19; Co(l) 3.61 0.82 2.16; Co(l) 2.85 -3.19 2.16"}}, "notes": ["SiHCl3* is bound differently on the clean face (Si to 1 Co; Cl to 1 Co (×2)), so the two faces' values are of unlike states.", "SiHCl3* is taken as it lands from the gas, with no full bond from its Si to the slab. A form with one may be much lower, and may be the one in which it lands on another face.", "Past the top further bonds part, to give SiH* + 3 Cl*, so the path doesn't end at the equation's products.", "The two faces' tops are bound in unlike ways, so their difference includes a change of path.", "In RPBE the reactant lies above the free molecule at this structure, so barriers and rates from that state mean little there."], "doubts": ["Some of these results are doubtful; see the notes after them."], "notes_on_the_results": {"doubts": ["SiHCl3* has a moment, but r²SCAN+rVV10 would make the whole slab a magnet. So that method ran without spin, and its energy includes rev-vdW-DF2's change with spin, of -4.67 eV.", "On PET-MAD 79 of 112 starts of SiHCl3* broke up, so it may split as it lands. Its state is only the lowest that stayed whole.", "SiHCl3* on the clean face has a pose 0.54 eV lower in rev-vdW-DF2 that counts as broken, though its Si–H distance is only 1.91 Å, so its energy depends on where a bond is taken to end.", "In rev-vdW-DF2 4 of 5 starts of SiHCl3* on the clean face didn't stay as they were. The lowest of those became SiCl3* + H*, 0.54 eV below the given state, which may be short-lived.", "On PET-MAD 16 of 112 starts of SiHCl3* on the clean face broke up, so it may split as it lands. Its state is only the lowest that stayed whole.", "Cl* has a moment, but r²SCAN+rVV10 would make the whole slab a magnet. So that method ran without spin, and its energy includes rev-vdW-DF2's change with spin, of -4.84 eV.", "SiHCl2* has a moment, but r²SCAN+rVV10 would make the whole slab a magnet. So that method ran without spin, and its energy includes rev-vdW-DF2's change with spin, of -4.48 eV.", "In rev-vdW-DF2 4 of 5 starts of SiHCl2* didn't stay as they were. The lowest of those became SiCl* + Cl* + H*, 0.96 eV below the given state, which may be short-lived.", "The top has a moment, but r²SCAN+rVV10 would make the whole slab a magnet. So that method ran without spin, and its energy includes rev-vdW-DF2's change with spin, of -4.47 eV.", "The layer alone has a moment, but r²SCAN+rVV10 would make the whole slab a magnet. So that method ran without spin, and its energy includes rev-vdW-DF2's change with spin, of -4.89 eV."]}, "run_times": ["a search for a fragment's layers with the learned potential PET-MAD (124 atoms): 4,373 s on 16 vCPUs (AMD EPYC).", "anneals by molecular dynamics, and relaxations with a learned potential, and not DFT (120 atoms): 119 s on one shared H100.", "relaxations with a learned potential, and not DFT (120 atoms): 2 s on one shared H100.", "rev-vdW-DF2 relaxation of a slab in our DFT code, 4 runs (120 atoms): 285 to 376 s each on 16 vCPUs (AMD EPYC).", "rev-vdW-DF2 single point on a slab in our DFT code, with a search for lower electronic states, 3 runs (120 to 125 atoms): 244 to 279 s each on 32 vCPUs (AMD EPYC).", "a search for a fragment's poses with the learned potential PET-MAD (125 atoms): 2,045 s on 16 vCPUs (Intel Xeon).", "a search for a step's saddles with the learned potential PET-MAD (125 atoms): 3,237 s on 16 vCPUs (Intel Xeon).", "rev-vdW-DF2 search for a saddle and its ends in our DFT code, with the learned potential PET-MAD choosing the steps (125 atoms): 8,313 s on 16 vCPUs (Intel Xeon).", "r²SCAN+rVV10 single point on a slab in our DFT code, with a search for lower electronic states, 2 runs (120 to 125 atoms): 247 to 289 s each on 16 vCPUs (AMD EPYC).", "rev-vdW-DF2 single point on a slab in our DFT code, with a search for lower electronic states, 3 runs (120 to 125 atoms): 66 to 682 s each on 16 vCPUs (AMD EPYC, Intel Xeon).", "optB88-vdW single point on a slab in our DFT code, with a search for lower electronic states, 2 runs (120 to 125 atoms): 281 s each on 32 vCPUs (AMD EPYC).", "RPBE single point on a slab in our DFT code, with a search for lower electronic states, 2 runs (120 to 125 atoms): 314 to 568 s each on 32 vCPUs (AMD EPYC).", "rev-vdW-DF2 force constants of an adsorbate by finite differences in our DFT code (125 atoms): 1,593 s on 16 vCPUs (AMD EPYC)."]}